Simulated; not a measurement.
{"formula": "SrSiH6", "space_group": "R-3m", "property": "effective masses", "method": {"name": "r²SCAN without spin–orbit coupling or phonons, as the bare bands' conductivity masses, averaged over each edge's carriers at 300 K", "program": "The DFT code and BoltzTraP2 26.3.1", "known_error": "In our tests against HSE06 with spin–orbit coupling, r²SCAN's mean masses were 8% off for the electrons of 12 semiconductors and 13% off for the holes of nine, which were mostly too light."}, "notes": ["A carrier's mass is the harmonic mean over directions.", "The distance to the next band is the least at one k-point, among the states within 0.1 eV of the edge.", "Spin–orbit coupling splits a degenerate valence top, and can make the holes' density-of-states mass lighter.", "Coordinates of k are in the reciprocal axes of the conventional cell.", "The remaining notes are on the crystal's structure and ground state.", "The gap in r²SCAN is typically 20 to 30% too narrow, by our tests."], "caution": "The crystal's structure or ground state is in some doubt; see the notes after the results.", "structure": {"cell": {"a": 6.592, "c": 6.221}, "sites": [["Sr", "3a", 0, 0, 0], ["Si", "3b", 0, 0, 0.5], ["H", "18h", 0.1117, 0.8883, 0.6526]], "relaxed_in": "r²SCAN", "starting_structure": "a calculated one from the Alexandria database"}, "values": {"electron_mass_mₑ": 0.35, "electron_masses_by_direction_mₑ": {"in the ab plane": 0.29, "along c": 0.61}, "electron_density_of_states_mass_mₑ": 0.37, "effective_density_of_conduction_states_at_300_K_per_cm3": 5.6e+18, "conduction_bottom_at": "Γ", "distance_to_the_next_conduction_band_eV": 2.64, "hole_mass_mₑ": 1.3, "hole_masses_by_direction_mₑ": {"in the ab plane": 2.0, "along c": 0.82}, "hole_density_of_states_mass_mₑ": 5.0, "effective_density_of_valence_states_at_300_K_per_cm3": 2.8e+20, "valence_top_at": "near k = (0.01, 0, 0.55)", "distance_to_the_next_valence_band_eV": 0.0}, "ground_state": {"method": "r²SCAN", "program": "dft", "energy_above_hull_meV_per_atom": 6, "magnetic_order": "none"}, "notes_on_the_results": {"notes": ["Two bands meet at the valence top, to within 5 meV.", "The remaining notes are on the crystal's structure and ground state.", "The crystal lies 6 meV per atom above another structure of this formula, one from our own calculations in space group C2/c."]}, "run_times": {"this_property": ["r²SCAN single point with band energies, 6 runs (8 atoms, 128 k-points): from 4 s (bands at 1 k-point) to 8 s (bands at 320 k-points) on 4 vCPUs, summing to 37 s.", "BoltzTraP2, band interpolation and Boltzmann transport (8 atoms, 3 bands, 594 irreducible k-points): 6 s on 4 vCPUs (AMD EPYC).", "Together these used 2.9 vCPU-minutes."]}}